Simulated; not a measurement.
{"formula": "SrYbH2Cl2", "space_group": "P4mm", "property": "effective masses", "method": {"name": "r²SCAN without spin–orbit coupling or phonons, as the bare bands' conductivity masses, averaged over each edge's carriers at 300 K", "program": "The DFT code and BoltzTraP2 26.3.1"}, "notes": ["A carrier's mass is the harmonic mean over directions.", "The distance to the next band is the least at one k-point, among the states within 0.1 eV of the edge.", "Spin–orbit coupling on its heavy atoms can change the masses markedly.", "Values are capped at 50 mₑ. A heavier mass is only rough, and the interpolation's noise can make it far too light.", "r²SCAN puts ytterbium's filled 4f states too high, so the holes here may be theirs where a real crystal's aren't.", "Coordinates of k are in the reciprocal axes of the conventional cell.", "The remaining notes are on the crystal's structure and ground state.", "r²SCAN binds trivalent Yb too weakly, by about 0.6 eV for each Yb atom beyond its usual error, and divalent YbCl₂ by 0.4, in our tests against measurement.", "r²SCAN puts ytterbium's filled 4f states too high, so the real gap may be much wider than r²SCAN's.", "The ground state's two gaps alone don't show whether spin–orbit coupling has inverted the bands.", "With spin–orbit coupling a gap in r²SCAN is usually too narrow, unless the bands are inverted, so it needn't be nearer the real one than the gap without."], "caution": "Some of these results are doubtful; see the notes after them.", "structure": {"cell": {"a": 3.939, "c": 6.896}, "sites": [["Sr", "1a", 0, 0, 0], ["Yb", "1b", 0.5, 0.5, 0.3983], ["H", "2c", 0.5, 0, 0.212], ["Cl", "1a", 0, 0, 0.5436], ["Cl", "1b", 0.5, 0.5, 0.8376]], "relaxed_in": "r²SCAN", "starting_structure": "a calculated one from the Open Quantum Materials Database"}, "values": {"electron_mass_mₑ": 0.57, "electron_masses_by_direction_mₑ": {"in the ab plane": 0.48, "along c": 0.86}, "electron_density_of_states_mass_mₑ": 0.59, "effective_density_of_conduction_states_at_300_K_per_cm3": 1.1e+19, "conduction_bottom_at": "Z", "distance_to_the_next_conduction_band_eV": 0.85, "hole_mass_mₑ": "over 50", "hole_masses_by_direction_mₑ": {"in the ab plane": "over 50", "along c": "over 50"}, "hole_density_of_states_mass_mₑ": "over 50", "valence_top_at": "X", "distance_to_the_next_valence_band_eV": 0.0}, "ground_state": {"method": "r²SCAN", "program": "dft", "energy_above_hull_meV_per_atom": 44, "magnetic_order": "none"}, "notes_on_the_results": {"notes": ["Holes, whose edge lies at X: 180 mₑ in the ab plane and 520 along c, with a harmonic mean of 230. Their density-of-states mass, with all bands and valleys, is 120 mₑ. At the edge's own wavevector, the next band lies 0.02 eV lower. Among the states within 0.1 eV of the edge, that vertical distance falls to zero.", "HSE06 puts the valence top near k = (0.12, 0.12, 0.5), so the holes' masses may differ from these.", "The gap of these bands, 0.53 eV, is well under HSE06's, 2.64, so their edges may be other states than the real ones, or have other shapes."], "on_the_method": {"known_error": "We have no test on bands as narrow as its holes', whose masses depend strongly on the functional, and whose real carriers often hop as small polarons."}}, "run_times": {"this_property": ["r²SCAN single point with band energies, 5 runs (6 atoms, 192 k-points): from 12 s (bands at 90 k-points) to 21 s (bands at 320 k-points) on 4 vCPUs (Intel Xeon), summing to 77 s.", "BoltzTraP2, band interpolation and Boltzmann transport (6 atoms, 8 bands, 220 irreducible k-points): 14 s on 4 vCPUs (Intel Xeon).", "Together these used 6.1 vCPU-minutes."]}}